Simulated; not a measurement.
{"formula": "RbPuSiSe4", "space_group": "P-1", "property": "magnetic ground state among collinear orders", "method": {"name": "r²SCAN+rVV10", "program": "dft", "known_error": "On compounds of Ce, Yb and the actinides in our tests, it told rightly whether a magnet has a net moment or is an antiferromagnet in 29 of 41, and gave moments to 30 of 43 that have no magnetic order."}, "notes": ["The moments are spins alone, and a site's is that within a sphere whose radius is about 0.4 of its atom's shortest bond.", "A label such as Se3 counts that element's sites, in the structure's order.", "The values with spin–orbit coupling rest on a further run, with no atom moved and the spins started along c. All the others leave it out. A small change in an actinide's spin doesn't show that the coupling matters little.", "A partly filled 5f shell has several states in r²SCAN, and a calculation can end in one that is up to 0.1 eV per atom above the lowest, with another gap and another ranking of the magnetic orders. An order of the 5f electrons can distort a crystal far more here than it really does: in our tests it strained a cubic one by 3.5%.", "The moments on plutonium are the spins alone, without the orbital moment, which opposes the spin and is usually as large or larger. The real moments on plutonium, and their order, may be quite different, or they may vanish. With five 5f electrons plutonium's real moment is about 1 μB at most, and with six it is zero, so a larger spin here doesn't mean a larger real moment.", "r²SCAN puts the filled 5f levels of plutonium too high and the empty ones too low, so the real gap may be much wider than r²SCAN's.", "With spin–orbit coupling a gap in r²SCAN+rVV10 is usually too narrow, so it needn't be nearer the real one than the gap without."], "caution": "Some of these results are doubtful; see the notes after them.", "structure": {"cell": {"a": 6.735, "b": 6.958, "c": 9.203, "alpha": 89.56, "beta": 71.43, "gamma": 84.86}, "sites": [["Rb", "2i", 0.2395, 0.2512, 0.0613], ["Pu", "2i", 0.2659, 0.2903, 0.5502], ["Si", "2i", 0.2861, 0.7492, 0.3219], ["Se", "2i", 0.0849, 0.767, 0.1679], ["Se", "2i", 0.0878, 0.7284, 0.5722], ["Se", "2i", 0.4766, 0.5155, 0.7303], ["Se", "2i", 0.4941, 0.9945, 0.2954]], "relaxed_in": "r²SCAN+rVV10", "starting_structure": "a calculated one from the Alexandria database"}, "values": {"magnetic_order": "ferromagnetic", "kind_of_order_is_decided_in_this_method": false, "net_moment_μB_per_formula_unit": 5.0, "magnetisation_T": 0.29, "site_moments_μB": {"Pu": 4.86, "Se3": -0.03}, "with_spin_orbit": {"sizes_of_spin_moments_μB": {"Pu": 4.68}, "net_spin_moment_μB_per_formula_unit": 4.85}, "without_it_on_the_same_k_points": {"sizes_of_spin_moments_μB": {"Pu": 4.86}, "net_spin_moment_μB_per_formula_unit": 5.0}, "list_of_orders_from_another_structure_or_filling": [{"order": "spins opposed in half of the Pu–Pu pairs at 4.55 Å, half at 5.25 Å, none at 6.71 Å, all at 6.86 Å and half at 8.58 Å", "energy_meV_per_magnetic_atom": -42}, {"order": "spins opposed in half of the Pu–Pu pairs at 4.55 Å, half at 5.25 Å, all at 6.71 Å, all at 6.86 Å and half at 8.58 Å", "energy_meV_per_magnetic_atom": -34}, {"order": "parallel spins", "energy_meV_per_magnetic_atom": 0}, {"order": "spins opposed in none of the Pu–Pu pairs at 4.55 Å, none at 5.25 Å, none at 6.71 Å, none at 6.86 Å and all at 8.58 Å", "energy_meV_per_magnetic_atom": 0.1}]}, "ground_state": {"method": "r²SCAN+rVV10", "program": "dft", "energy_above_hull_meV_per_atom": 0}, "notes_on_the_results": {"notes": ["By their coarse meshes of k-points, the list's energies can be several meV off.", "The crystal's relaxation began in space group P2_1/m with 14 atoms in the primitive cell, and didn't keep that symmetry.", "The magnetic order is undecided, since an order that lay near or below parallel spins in rougher runs has no final run on this structure. The values are for the lowest that has one.", "This is the lowest state found from ten collinear starts. The list's distances and energies, per Pu, are from rougher runs with fewer k-points, on the structure to which parallel spins first relaxed. With the two compared states relaxed and with the full k-points, the best other state lies 5.4 meV per Pu higher. The list leaves out further states, from +1.1 up.", "Parallel spins gain 104 meV per Pu by a distortion that changes the crystal's symmetry, to which an opposed order led. Much of that gain may come from another filling of the f orbitals, and not from the atoms' moves.", "Another order, which lay 34 meV per Pu below parallel spins in the rougher runs, has no final run on this state's structure. So their lead may be smaller.", "The list is from before parallel spins gained 104 meV per Pu, so its differences hold much of that gain, and aren't couplings of the spins."]}}